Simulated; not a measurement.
{"formula": "LiO3", "space_group": "Imm2", "property": "surface energy and band edges", "of": {"face": "(1 1 0)", "termination": "O, with LiO at 0.56 Å beneath it as cut"}, "method": {"name": "r²SCAN on a slab, with HSE06 for the band edges that are marked so", "program": "dft", "known_error": "Magnets with a gap are untested, and on ten faces of other crystals ionisation energies were on average 0.8 eV too low in r²SCAN and 0.4 eV off in HSE06, and up to 1.7 and 1.1 too low."}, "notes": ["The slab was started in the crystal's magnetic order, and no other was tried at the face.", "The cut breaks 12.9 Li–O (2.14 Å) bonds per nm², for the two new faces together.", "The slab's atoms weren't shaken in DFT, so any distortion that orders the orbitals at the face may have been missed. In our tests with a U on six faces whose ions have a choice of orbitals, shaking lowered two surface energies, by 12 and 23%.", "The slab is bare and stoichiometric. A learned potential (PET-OMat) chose its cut and starting positions, from which r²SCAN relaxed it, with its middle held. A reconstruction may have been missed.", "The remaining notes are on the crystal's structure and ground state.", "r²SCAN can choose the wrong magnetic order, or give one to a crystal that really has none."], "caution": "The crystal's structure or ground state is in some doubt; see the notes after the results.", "values": {"surface_energy_J_per_m2": 0.2, "ionisation_energy_eV": 6.38, "electron_affinity_eV": 4.92, "ionisation_energy_hse06_eV": 7.51, "electron_affinity_hse06_eV": 4.33, "gap_at_face_eV": 1.46, "tensile_surface_stress_averaged_over_directions_N_per_m": 0.3, "outer_atoms_move_out_from_slab_middle_A": {"O": -0.1}}, "structure": {"cell": {"a": 2.898, "b": 4.953, "c": 5.413}, "sites": [["Li", "2a", 0, 0, 0], ["O", "2a", 0, 0, 0.5024], ["O", "4d", 0, 0.2231, 0.6422]], "relaxed_in": "r²SCAN", "starting_structure": "a calculated one from the Open Quantum Materials Database", "slab": {"atoms": 32, "thickness_A": 20.0, "surface_cell": {"a": 3.94, "b": 3.94, "gamma": 86.7}}}, "ground_state": {"method": "r²SCAN", "program": "dft", "energy_above_hull_meV_per_atom": 118, "magnetic_order": "antiferromagnetic"}, "notes_on_the_results": {"notes": ["The remaining notes are on the crystal's structure and ground state.", "Where a spin is spread over several atoms, as here, the gap in r²SCAN was typically about half of HSE06's in our tests."]}, "run_times": {"this_property": ["The learned potential PET-OMat, first guess at the structure, which DFT may not use (8 atoms): 9 s on 4 vCPUs (AMD EPYC).", "The learned potential PET-OMat, screening and relaxations of candidate slabs, 4 runs (at most 96 atoms): from 67 s (1 face) to 4.2 min (12 faces) on 16 vCPUs, summing to 10 min.", "r²SCAN relaxation in a fixed cell, 4 runs (spin-polarised, cell with vacuum): from 17 s (24 atoms, 25 k-points, 5 steps) to 32 s (32 atoms, 25 k-points, 5 steps) on 16 vCPUs (AMD EPYC), summing to 97 s.", "r²SCAN single point, 16 runs (spin-polarised): from 9 s (24 atoms, 16 k-points, cell with vacuum) to 11 min (96 atoms, 60 k-points, cell with vacuum) on 16 vCPUs (AMD EPYC), summing to 22 min.", "r²SCAN single point, 4 runs (8 atoms, spin-polarised): from 9 s (180 k-points) to 11 s (144 k-points) on 4 vCPUs (AMD EPYC), summing to 40 s.", "r²SCAN single point with band energies, 2 runs (spin-polarised, cell with vacuum): 47 s (32 atoms, 36 k-points, bands at 56 k-points) and 59 s (48 atoms, 16 k-points, bands at 38 k-points) on 16 vCPUs (AMD EPYC).", "r²SCAN single point with band energies (8 atoms, 96 k-points, bands at 1 k-point, spin-polarised): 7 s on 4 vCPUs (AMD EPYC).", "HSE06 single point with band energies (8 atoms, 96 k-points, bands at 4 k-points, spin-polarised): 15 s on 16 vCPUs (AMD EPYC).", "HSE06 single point, 2 runs (spin-polarised, cell with vacuum): 51 s (32 atoms, 9 k-points) and 54 s (24 atoms, 16 k-points) on 16 vCPUs (AMD EPYC).", "Together these used 10 vCPU-hours.", "These runs were for 5 cuts of its faces together."]}}